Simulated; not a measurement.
{"formula": "C7H4CoO2S", "space_group": "C2/c", "property": "relaxed structure and formation energy", "method": {"name": "r²SCAN+rVV10", "program": "dft", "known_error": "On molecular and organic crystals with hydrogen in our tests, none with a Hubbard U, it put 14 formation energies 0.1 eV per atom below their measured enthalpies, and made volumes 5% too small, on average. Its competing phases and elements may have used one too. Put on one zero, their energies agreed within 0.13 meV per atom in nine of ten, but about one magnetic run in fifty ended in another state."}, "notes": ["The hull is built from a list of measured and predicted phases of these elements, in the same method. Most of those were relaxed by a learned potential and then loosely by DFT, which in a few left the potential's cell as it was.", "In our tests the cohesive energies of 22 transition metals missed by 0.4 eV per atom on average, and a compound carries its elements' errors in proportion.", "The formation energy leaves out zero-point energy, which matters with so much hydrogen.", "An organic compound can lie far above the hull and still keep, since its bonds change only over high barriers.", "The groups are judged by their atoms' distances, and leave out bonds to metals.", "A label such as H1 counts that element's sites, in the structure's order.", "Our list of phases has no other structure of this formula, so none was compared.", "Without a U, the gap in r²SCAN+rVV10 of a compound with moments on an open d shell can be several times too narrow.", "r²SCAN+rVV10 can choose the wrong magnetic order, or give one to a crystal that really has none."], "values": {"formation_energy_eV_per_atom": -0.264, "energy_above_hull_meV_per_atom": 228, "cohesive_energy_eV_per_atom": 5.4, "band_gap_eV": 1.32, "gap_is_direct": false, "least_direct_gap_eV": 1.43, "density_g_per_cm3": 2.08, "volume_Å3_per_atom": 11.24, "magnetic_order": "antiferromagnetic", "kind_of_order_is_decided_in_this_method": true, "net_moment_μB_per_formula_unit": 0.0, "covalent_groups_of_non_metals_per_formula_unit": {"C7H4O2S": 1}, "dimensions_of_bonding": 2, "is_polar": false, "nearest_neighbours_Å": {"H–C": 1.08, "C–O": 1.26, "C–C": 1.39, "C–S": 1.77, "Co–O": 1.97}, "neighbours": {"Co": "3 O (1 at 1.97, 1 at 1.98 and 1 at 2.29 Å, the nearest two 100° apart) and 2 S at 2.26 and 2.29 Å [distorted CoO₃S₂ trigonal bipyramid]", "H1, H2, H3 and H4": "1 C at 1.08 Å", "C1, C2, C3 and C4": "1 H at 1.08 Å and 2 C at 1.39 to 1.40 Å (C–C–C 120 to 121°)", "C5": "2 C at 1.40 and 1.41 Å (119° apart) and 1 S at 1.77 Å", "C6": "3 C (1 at 1.40, 1 at 1.41 and 1 at 1.49 Å)", "C7": "2 O at 1.26 and 1.28 Å (122° apart) and 1 C at 1.49 Å", "O1": "1 C at 1.26 Å and 1 Co at 1.97 Å (C–O–Co 127°)", "O2": "1 C at 1.28 Å and 2 Co at 1.98 and 2.29 Å", "S": "1 C at 1.77 Å and 2 Co at 2.26 and 2.29 Å"}, "shortest_distances_of_other_pairs_Å": {"Co–Co": 3.34}, "lowest_mixture_of_other_formulas": [{"formula": "C", "share_of_atoms": 0.467}, {"formula": "H2O", "space_group": "R-3", "share_of_atoms": 0.4, "formation_energy_eV_per_atom": -1.067, "structure_is_from": "the Materials Project"}, {"formula": "CoS", "space_group": "F-43m", "share_of_atoms": 0.133, "formation_energy_eV_per_atom": -0.494, "structure_is_from": "our own calculations"}], "energy_above_that_mixture_meV_per_atom": 228}, "structure": {"cell": {"a": 27.707, "b": 7.582, "c": 6.563, "beta": 101.92}, "sites": [["Co", "8f", 0.2228, 0.0529, 0.496], ["H", "8f", 0.0064, 0.185, 0.5445], ["H", "8f", 0.0351, 0.4908, 0.6397], ["H", "8f", 0.0676, 0.0572, 0.067], ["H", "8f", 0.1247, 0.4484, 0.246], ["C", "8f", 0.0455, 0.2134, 0.5916], ["C", "8f", 0.0614, 0.3844, 0.6449], ["C", "8f", 0.0796, 0.0773, 0.6028], ["C", "8f", 0.1115, 0.419, 0.7055], ["C", "8f", 0.1301, 0.1102, 0.6625], ["C", "8f", 0.1461, 0.2844, 0.7111], ["C", "8f", 0.1989, 0.3358, 0.7667], ["O", "8f", 0.2112, 0.4485, 0.9083], ["O", "8f", 0.2298, 0.2706, 0.6666], ["S", "8f", 0.1705, 0.0735, 0.1829]], "relaxed_in": "r²SCAN+rVV10", "before_relaxation": {"source": "a measured one from the Crystallography Open Database", "space_group": "C2/c", "cell": {"a": 27.89, "b": 7.693, "c": 6.75, "beta": 103.89}, "sites": [["Co", "8f", 0.2223, 0.0588, 0.4912], ["H", "8f", 0.0108, 0.1994, 0.55], ["H", "8f", 0.0394, 0.4814, 0.6376], ["H", "8f", 0.0667, 0.0284, 0.0659], ["H", "8f", 0.1242, 0.4646, 0.2348], ["C", "8f", 0.0453, 0.2215, 0.591], ["C", "8f", 0.0622, 0.389, 0.6419], ["C", "8f", 0.0787, 0.0861, 0.5997], ["C", "8f", 0.1125, 0.4208, 0.6989], ["C", "8f", 0.1293, 0.1153, 0.6572], ["C", "8f", 0.1463, 0.2858, 0.7041], ["C", "8f", 0.1996, 0.3358, 0.7601], ["O", "8f", 0.213, 0.4421, 0.9034], ["O", "8f", 0.2291, 0.2748, 0.658], ["S", "8f", 0.169, 0.0674, 0.173]]}}, "measured": ["Measured at 150 K: a = 27.890 Å, b = 7.693 Å, c = 6.750 Å and β = 103.89° (Cave et al., Chemical Communications, 2002; COD 7114222). The relaxed volume is 4.0% smaller. In the measured cell, the relaxed fractional coordinates put every atom but H within 0.09 Å of its measured place, and every H within 0.23 Å. A measured place of H is often rough, above all where it was found with X-rays, which hardly see H and put it too near the atom that it is bonded to."], "notes_on_the_results": {"notes": ["DFT reaches this structure both by itself and after a learned potential has taken the relaxation's first steps. No distortion of lower symmetry was looked for, except any that an order of spins or orbitals brings, so the crystal may be unstable against one.", "Through its 3 O and 2 S, Co shares an edge with 1 Co, and corners with 2 Co (Co–S–Co 96°). That count leaves out C.", "The strongest bonds, judged by their lengths, form layers, and the shortest contact between those is H–H at 2.25 Å. Between atoms other than H it is C–C at 3.58 Å.", "The formation energy is relative to ferromagnetic fcc Co (lower in r²SCAN+rVV10 than its usual form), H₂ molecules, graphite, O₂ molecules and orthorhombic S₈.", "The band gap is indirect, from the zone-boundary point k = (1, 0, −0.5) to the zone-boundary point k = (1, 0, 0). The least direct gap lies at a point near k = (1, 0, −0.13). Here k is in the reciprocal axes of the conventional cell."]}, "run_times": {"relaxation_and_ground_state": ["The learned potential PET-OMat, first guess at the structure, which DFT may not use (60 atoms): 14 s on 4 vCPUs (Intel Xeon).", "r²SCAN+rVV10 single point, 20 runs: from 11 s (60 atoms, 15 k-points, light settings) to 50 s (120 atoms, 18 k-points, spin-polarised, light settings) on 16 vCPUs (AMD EPYC), summing to 8.5 min.", "r²SCAN+rVV10 relaxation, 6 runs (60 atoms, spin-polarised): from 33 s (30 k-points, 2 steps) to 99 s (15 k-points, 10 steps) on 16 vCPUs (AMD EPYC), summing to 6.1 min.", "r²SCAN+rVV10 single point with band energies, 3 runs (60 atoms, 60 k-points, spin-polarised): from 72 s (bands at 10 k-points) to 2.1 min (bands at 46 k-points) on 16 vCPUs (AMD EPYC), summing to 5.1 min.", "Together these used 5.3 vCPU-hours."]}}